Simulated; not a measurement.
{"material": "amorphous SiO₂/largely crystalline HfO₂ with an oxide layer of Y, at 10.9×10¹⁴ cations/cm²", "family": "thinner and thicker dipole layers between amorphous silica and largely crystalline hafnia", "design": {"dopant": "Y", "codopant": null, "share": 50, "cations": 12}, "added_cations_1e14_per_cm2": {"Y": 10.88}, "method": "Learned potentials made this structure. NEP89 quenched the two films, and PET-MAD relaxed them, and then, with every mass set to 25 u, melted the middle of the stack at 5000 K, held it at 3200 K for 4.5 ps, cooled it to 1400 K in 9 ps and then to 100 K, and relaxed it. r²SCAN at 500 eV (PAW, Γ point, dipole correction) then relaxed it for up to 12 steps, towards 0.12 eV/Å. Atoms tagged 0 stayed where the potentials put them, and those tagged 2 moved as one body. The undoped stacks' and crystalline oxides' values were calculated beforehand in the DFT code, with the same PAW files. A threshold shift is the vacuum step of a blank, which is the same stack with a layer of HfO₂, less this stack's. The blank's layer has as many cations as this one. What HSE06 adds to the blank is taken from a blank with eight. No cell was tested for whether bonds still join the silica to the hafnia.", "check_against_measurements": "At this dose the method failed its check. With La, Al and Y, mean shifts from the blank were 0.37 V off, where predicting no shift gives 0.29, though the three came out in the measured order. From the stack with no layer, which wasn't the check's zero, they were 0.20 V off. The measured values were interpolated or scaled from other doses, and the other elements and quantities are unchecked at this one. Measured with Y alone, in other stacks: −0.14 V for 0.1 nm of its oxide, and −0.22 V for 0.7 nm (Zheng et al., IEEE Transactions on Electron Devices, 2022).", "limits": "There is no silicon channel, gate metal or fixed charge, and the layer was put at the interface by hand. The potentials have no explicit long-range electrostatics. PET-MAD's energies favour large dipoles more than r²SCAN's do, so it probably exaggerates differences between layers. The slab's free faces can set its gap. The melt's height is fixed by an assumed volume for each oxide, which the added thickness mostly repeats.", "note": "This is one small glass. Its step scatters from glass to glass by 0.6 to 1.2 V, depending on the layer, so only the mean of many is a prediction. A state's shares are as the DFT code divides it among the atoms, and another division would give other shares.", "zero_of_the_shifts": "The blank only adds HfO₂ to HfO₂, which should shift nothing, yet its vacuum step lies 0.41 ± 0.05 V from that of the stack with no layer, for an unknown cause. So the zero of these shifts is unsure by about that much, and those from the blank were mostly more negative than the measured ones.", "threshold_shift_of_all_cells_V": {"mean": -0.667, "standard_error": 0.079, "cells": 128, "mean_from_the_stack_with_no_layer": -0.257}, "r2SCAN": {"vacuum_step_hafnia_less_silica_eV": -1.322, "slab_gap_eV": 4.306, "highest_filled_state_shares": {"Si": 0.02, "O": 0.95, "Hf": 0.0, "Y": 0.03}, "lowest_empty_state_shares": {"Si": 0.4, "O": 0.56, "Hf": 0.0, "Y": 0.04}, "threshold_shift_V": -0.181, "largest_force_left_eV_per_angstrom": 0.393, "dopants": {"Y": {"effective_coordination_number": 5.24, "oxygen_bond_angstrom": 2.256, "share_of_its_oxygens_on_Si": 0.54, "share_of_its_oxygens_on_Hf": 0.35}}, "Si_O_Si_bridges": 39, "oxygens_on_one_Si": 18, "O_O_bonds": 0}, "structure_from_the_learned_potentials": {"cell_angstrom": [10.5, 10.5, 31.0], "elements": "Si O O Si O O Si O O O O O O O O O O O Si Si O Si O O O O Si Si O O Si O O Si Si O Si O Si Si O O O O Si Si O O O O O O O Si Si O O O Si Si Si O O Si O O O Si O O O Si O O O O Hf O O O O Hf O O O O Hf O O O O O O Hf O Hf O O Hf O O O O Hf Hf Hf Hf Hf O Hf Hf Hf Hf O Hf Hf Hf O Hf O O O O Hf O Hf O O O O O O O O O O Hf O O Hf O Hf O O O Y O O Y O O Y Y Y O O Y Y O O O O O Y O Y Y O O O Y O Y O", "tags": "001001101000110110010000100110111011001001111000011011011100100101110101111211211112112222121222212212221121211121221122111221112212122211222112111111111111111111111111111111", "positions_angstrom": [[9.808, 4.388, 6.278], [6.827, 3.411, 8.071], [3.991, 9.42, 15.297], [0.954, 9.727, 6.725], [6.502, 7.398, 5.729], [3.43, 4.837, 10.994], [2.981, 4.495, 9.451], [2.878, 5.903, 8.633], [5.009, 6.698, 10.028], [0.759, 0.532, 5.739], [5.803, 4.938, 6.281], [9.678, 7.114, 7.733], [6.233, 7.944, 18.27], [6.282, 4.028, 13.537], [9.866, 4.404, 7.892], [3.109, 8.365, 9.625], [10.308, 3.867, 12.812], [4.779, 7.23, 7.566], [6.358, 0.833, 6.713], [6.309, 3.292, 16.698], [8.28, 4.0, 5.883], [10.03, 7.358, 6.17], [0.396, 3.266, 5.785], [7.738, 0.859, 7.612], [6.043, 4.413, 10.671], [0.888, 8.255, 6.044], [6.811, 3.658, 6.475], [2.869, 9.04, 16.44], [1.615, 10.106, 11.238], [4.859, 0.7, 7.429], [10.434, 4.253, 9.374], [2.877, 8.356, 12.404], [5.248, 5.946, 15.384], [3.263, 0.778, 7.863], [5.814, 3.324, 9.393], [5.054, 6.223, 12.616], [3.914, 7.117, 8.909], [10.159, 9.804, 7.747], [5.065, 4.584, 14.472], [6.037, 6.415, 6.924], [4.265, 3.652, 8.89], [9.661, 6.821, 12.528], [6.019, 1.947, 10.172], [1.516, 3.813, 9.345], [4.936, 5.563, 11.186], [0.844, 1.93, 6.59], [7.196, 6.24, 8.083], [6.655, 10.052, 5.732], [10.175, 5.834, 5.603], [0.907, 1.988, 11.4], [10.319, 5.594, 10.224], [2.39, 1.992, 7.153], [0.788, 7.828, 10.719], [1.087, 0.809, 10.258], [7.415, 8.677, 6.126], [9.378, 6.676, 15.159], [9.502, 3.243, 10.247], [2.497, 0.97, 9.373], [9.21, 0.554, 8.259], [8.287, 7.394, 8.501], [9.949, 2.721, 11.729], [6.299, 2.237, 5.868], [8.869, 8.301, 5.482], [2.186, 8.577, 10.97], [10.222, 1.77, 7.789], [8.648, 7.548, 10.079], [8.731, 1.864, 12.367], [10.262, 7.443, 13.978], [7.6, 8.695, 7.768], [9.962, 0.517, 9.822], [2.43, 9.941, 7.393], [9.951, 6.973, 10.93], [7.953, 5.451, 19.739], [6.304, 2.579, 21.592], [6.296, 5.245, 21.826], [6.286, 8.864, 25.507], [6.255, 4.054, 20.063], [6.31, 7.764, 21.572], [2.788, 8.867, 25.509], [7.905, 0.113, 19.713], [4.667, 5.42, 19.762], [10.013, 9.085, 20.205], [9.901, 5.518, 17.974], [4.533, 6.462, 23.504], [1.098, 4.672, 19.975], [9.31, 0.476, 16.386], [4.531, 2.464, 25.081], [9.784, 6.426, 25.466], [1.035, 9.186, 23.696], [2.785, 3.612, 25.518], [10.047, 2.498, 18.271], [6.282, 1.171, 25.452], [7.842, 2.838, 19.62], [2.785, 10.301, 23.975], [1.027, 1.216, 23.496], [6.287, 10.302, 23.979], [4.531, 1.211, 23.495], [1.437, 8.009, 20.309], [9.786, 10.306, 23.982], [9.786, 8.869, 25.513], [9.71, 5.192, 21.802], [4.536, 9.184, 23.69], [8.035, 1.215, 23.499], [4.536, 7.718, 25.085], [0.974, 1.411, 21.414], [7.998, 1.414, 21.311], [1.032, 2.464, 25.086], [2.844, 3.644, 19.19], [6.28, 3.612, 25.508], [0.951, 6.255, 21.352], [8.092, 6.628, 21.423], [9.673, 4.038, 19.457], [8.038, 7.718, 25.086], [2.861, 5.044, 17.725], [6.283, 5.052, 23.985], [2.783, 5.053, 23.991], [4.634, 6.528, 21.411], [0.967, 0.149, 19.76], [1.035, 7.72, 25.091], [9.783, 1.173, 25.456], [0.57, 4.184, 15.415], [4.675, 2.819, 19.707], [3.25, 1.454, 13.957], [9.785, 5.056, 23.992], [8.038, 6.464, 23.504], [2.855, 9.499, 19.949], [9.751, 0.016, 21.818], [6.334, 0.036, 21.825], [8.036, 3.938, 23.698], [8.039, 9.187, 23.693], [2.815, 5.654, 21.891], [2.785, 6.425, 25.462], [9.887, 7.646, 21.636], [2.781, 1.17, 25.446], [1.034, 3.939, 23.704], [6.288, 6.422, 25.456], [6.243, 9.101, 20.045], [2.786, 10.484, 21.792], [4.53, 3.935, 23.693], [8.033, 2.466, 25.086], [9.782, 3.615, 25.518], [4.576, 1.466, 21.292], [2.621, 2.486, 21.088], [1.031, 6.467, 23.508], [4.218, 8.068, 20.199], [3.554, 6.991, 14.032], [0.465, 1.336, 14.118], [10.134, 9.056, 13.819], [1.136, 5.864, 16.626], [6.079, 4.398, 17.86], [6.646, 0.858, 13.906], [8.163, 1.38, 17.896], [4.717, 6.284, 17.615], [8.433, 7.185, 17.999], [2.918, 9.674, 17.931], [3.474, 4.646, 14.04], [4.962, 0.97, 15.201], [9.017, 0.417, 14.282], [4.682, 0.057, 19.858], [2.321, 2.228, 18.037], [8.163, 8.117, 19.992], [1.29, 6.97, 14.339], [9.866, 2.522, 21.119], [9.103, 4.516, 14.664], [6.149, 1.705, 17.092], [1.75, 3.162, 13.872], [1.859, 10.245, 13.73], [7.813, 3.453, 16.102], [1.526, 9.743, 15.869], [2.958, 7.414, 16.499], [0.853, 0.753, 17.476], [5.068, 3.34, 15.614], [6.602, 2.31, 12.242], [9.975, 8.663, 18.261]]}, "structure_after_r2SCAN": {"cell_angstrom": [10.5, 10.5, 31.0], "elements": "Si O O Si O O Si O O O O O O O O O O O Si Si O Si O O O O Si Si O O Si O O Si Si O Si O Si Si O O O O Si Si O O O O O O O Si Si O O O Si Si Si O O Si O O O Si O O O Si O O O O Hf O O O O Hf O O O O Hf O O O O O O Hf O Hf O O Hf O O O O Hf Hf Hf Hf Hf O Hf Hf Hf Hf O Hf Hf Hf O Hf O O O O Hf O Hf O O O O O O O O O O Hf O O Hf O Hf O O O Y O O Y O O Y Y Y O O Y Y O O O O O Y O Y Y O O O Y O Y O", "tags": "001001101000110110010000100110111011001001111000011011011100100101110101111211211112112222121222212212221121211121221122111221112212122211222112111111111111111111111111111111", "positions_angstrom": [[9.808, 4.388, 6.278], [6.827, 3.411, 8.071], [3.902, 8.922, 14.79], [0.954, 9.727, 6.725], [6.502, 7.398, 5.729], [3.49, 4.867, 10.964], [2.992, 4.497, 9.45], [2.878, 5.903, 8.633], [5.011, 6.77, 10.032], [0.759, 0.532, 5.739], [5.803, 4.938, 6.281], [9.678, 7.114, 7.733], [6.447, 7.459, 17.774], [6.176, 3.666, 13.2], [9.866, 4.404, 7.892], [3.053, 8.356, 9.531], [10.278, 3.601, 12.914], [4.779, 7.23, 7.566], [6.358, 0.833, 6.713], [6.318, 2.735, 16.321], [8.28, 4.0, 5.883], [10.03, 7.358, 6.17], [0.396, 3.266, 5.785], [7.738, 0.859, 7.612], [6.119, 4.478, 10.506], [0.888, 8.255, 6.044], [6.811, 3.658, 6.475], [2.975, 8.594, 16.118], [1.596, 9.97, 11.18], [4.859, 0.7, 7.429], [10.429, 4.18, 9.37], [2.767, 8.072, 12.257], [5.31, 5.493, 15.167], [3.263, 0.778, 7.863], [5.816, 3.327, 9.369], [5.183, 6.14, 12.556], [3.914, 7.117, 8.909], [10.159, 9.804, 7.747], [5.057, 4.187, 14.224], [6.037, 6.415, 6.924], [4.265, 3.652, 8.89], [9.628, 6.635, 12.455], [5.973, 1.915, 10.096], [1.528, 3.8, 9.378], [5.027, 5.552, 11.11], [0.844, 1.93, 6.59], [7.196, 6.24, 8.083], [6.655, 10.052, 5.732], [10.175, 5.834, 5.603], [0.943, 1.852, 11.457], [10.21, 5.506, 10.193], [2.39, 1.992, 7.153], [0.695, 7.742, 10.563], [1.106, 0.724, 10.257], [7.415, 8.677, 6.126], [9.307, 6.436, 15.081], [9.554, 3.125, 10.253], [2.505, 0.95, 9.382], [9.21, 0.554, 8.259], [8.287, 7.394, 8.501], [9.951, 2.563, 11.732], [6.299, 2.237, 5.868], [8.869, 8.301, 5.482], [2.105, 8.434, 10.852], [10.222, 1.77, 7.789], [8.592, 7.533, 10.082], [8.806, 1.559, 12.274], [10.237, 7.162, 13.909], [7.6, 8.695, 7.768], [9.98, 0.483, 9.814], [2.43, 9.941, 7.393], [9.879, 6.885, 10.888], [8.105, 4.915, 19.27], [6.451, 1.961, 21.141], [6.454, 4.663, 21.343], [6.458, 8.21, 24.985], [6.398, 3.465, 19.636], [6.494, 7.165, 21.036], [2.959, 8.213, 24.986], [7.95, -0.416, 19.206], [4.836, 4.819, 19.331], [10.335, 8.352, 19.646], [9.65, 4.659, 17.19], [4.704, 5.807, 22.982], [1.14, 4.227, 19.317], [9.255, -0.34, 16.179], [4.702, 1.81, 24.558], [9.956, 5.771, 24.943], [1.206, 8.532, 23.173], [2.956, 2.958, 24.996], [10.05, 1.979, 17.698], [6.453, 0.517, 24.929], [7.989, 2.278, 19.216], [2.956, 9.647, 23.453], [1.198, 0.562, 22.973], [6.458, 9.648, 23.456], [4.702, 0.557, 22.973], [1.739, 7.408, 19.933], [9.957, 9.651, 23.459], [9.958, 8.215, 24.991], [9.871, 4.572, 21.284], [4.707, 8.53, 23.167], [8.206, 0.561, 22.977], [4.708, 7.064, 24.563], [1.112, 0.725, 20.868], [8.154, 0.792, 20.833], [1.203, 1.809, 24.563], [3.004, 3.168, 18.773], [6.451, 2.958, 24.986], [1.131, 5.633, 20.859], [8.276, 6.081, 20.913], [9.727, 3.477, 18.956], [8.209, 7.064, 24.564], [3.027, 4.654, 17.434], [6.454, 4.398, 23.462], [2.955, 4.399, 23.469], [4.797, 5.966, 20.914], [1.14, -0.515, 19.17], [1.207, 7.066, 24.568], [9.954, 0.519, 24.934], [0.947, 3.9, 15.352], [4.81, 2.261, 19.268], [3.237, 1.048, 13.796], [9.956, 4.401, 23.47], [8.209, 5.81, 22.981], [3.081, 8.941, 19.421], [9.936, -0.654, 21.273], [6.543, -0.598, 21.353], [8.207, 3.284, 23.176], [8.21, 8.532, 23.171], [2.987, 4.974, 21.343], [2.956, 5.77, 24.939], [10.099, 7.026, 21.139], [2.952, 0.516, 24.924], [1.205, 3.285, 23.181], [6.459, 5.768, 24.934], [6.461, 8.553, 19.552], [2.958, 9.882, 21.267], [4.701, 3.281, 23.171], [8.204, 1.812, 24.563], [9.953, 2.96, 24.995], [4.701, 0.9, 20.821], [2.716, 1.899, 20.592], [1.202, 5.812, 22.985], [4.407, 7.449, 19.597], [3.532, 6.65, 13.833], [0.529, 1.009, 14.424], [10.179, 8.785, 13.673], [1.264, 5.631, 16.629], [6.273, 3.888, 17.448], [6.666, 0.413, 13.73], [8.145, 0.869, 17.458], [4.869, 5.854, 17.306], [8.536, 6.578, 17.423], [3.383, 9.332, 17.468], [3.499, 4.322, 13.76], [4.931, 0.443, 14.971], [8.989, 0.059, 14.122], [4.887, -0.512, 19.44], [2.467, 1.834, 17.552], [8.402, 7.616, 19.472], [1.245, 6.656, 14.256], [10.057, 1.876, 20.555], [9.385, 4.109, 15.0], [6.057, 1.188, 16.8], [1.85, 2.831, 13.741], [1.861, 9.846, 13.603], [7.834, 2.64, 15.692], [1.551, 9.204, 15.702], [3.111, 6.99, 16.258], [0.893, 0.582, 16.758], [5.062, 2.87, 15.284], [6.651, 1.916, 12.142], [10.5, 7.347, 17.881]]}, "run_times": ["melt and quench of 2 cells with the learned potential PET-MAD, 64 runs (174 atoms): 2,222 to 5,512 s each on 4 vCPUs (AMD EPYC, Intel Xeon).", "r²SCAN relaxation, 128 runs (174 atoms): 111 to 937 s each on 16 vCPUs (AMD EPYC, Intel Xeon).", "HSE06 single point, 4 runs (174 atoms): 446 to 554 s each on 16 vCPUs (AMD EPYC)."]}